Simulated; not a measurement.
{"formula": "Pm2Hf2O7", "space_group": "Fd-3m", "property": "refractive index and optical absorption", "method": {"name": "r²SCAN by independent particles, moved to HSE06's gap, without excitons, local fields, phonons or spin–orbit coupling", "program": "our DFT code", "known_error": "We have no test with 4f electrons held in the core, and in our tests on 54 other crystals with direct gaps over 1.2 eV, it missed the refractive index measured below the gap by 3% on average."}, "notes": ["The 4f electrons of Pm are held in the core, so every transition from or to them is missing, and the real crystal can absorb light below these onsets.", "The remaining notes are on the crystal's structure and ground state.", "Pm is calculated as trivalent, with its 4f electrons held in the core, so their moment and levels are left out. Its PAW file is pslibrary's, regenerated with an added f projector that was set by agreement with VASP.", "The gap in r²SCAN is usually too narrow, but the 4f levels that are left out, above all Pr's and Tb's, can really lie inside a wide gap, and make the real one narrower still.", "The ground state's values with spin–orbit coupling are our DFT code's without it, plus the changes that VASP finds in r²SCAN, since our DFT code can't add it with our PAW files that hold 4f electrons in the core."], "caution": "Some of these results are doubtful; see the notes after them.", "structure": {"origin_choice": 2, "cell": {"a": 10.624}, "sites": [["Pm", "16c", 0, 0, 0], ["Hf", "16d", 0.5, 0.5, 0.5], ["O", "8a", 0.125, 0.125, 0.125], ["O", "48f", 0.4162, 0.125, 0.125]], "relaxed_in": "r²SCAN", "starting_structure": "a calculated one from the Alexandria database"}, "values": {"refractive_index_at_long_wavelengths": 2.0, "electronic_permittivity": 4.0, "refractive_index_at_589_nm": 2.03, "abbe_number": 45, "onset_of_direct_absorption_at_1_per_μm_eV": 6.19, "onset_above_band_gap_eV": 0.82, "onset_of_direct_absorption_at_10_per_μm_eV": 6.7, "direct_absorption_at_589_nm_per_μm": 0, "efficiency_of_an_ideal_solar_cell_0.5_μm_thick_by_direct_absorption_percent": 0.0}, "ground_state": {"method": "r²SCAN", "program": "our DFT code", "energy_above_hull_meV_per_atom": 0, "magnetic_order_without_4f_moments": "none"}, "notes_on_the_results": {"notes": ["Every transition is moved up by 1.04 eV, which makes the least direct gap 5.37 eV, as in HSE06. That is also its band gap.", "The transition across r²SCAN's least direct gap, at Γ, is weak: its Kane energy 2|p|²/m is 0.42 eV, as a mean over polarisations. That is summed over the 3 transitions within about 0.03 eV of the lowest. The first transition at that point whose mean Kane energy is 1 eV or more lies 0.89 eV higher.", "Direct absorption that is under 1 per μm, but can still matter in a thick piece, begins at the least direct gap of 5.37 eV.", "Up to 12 eV, the mean ε₂, smoothed by 0.1 eV, has peaks of 6.6 at 7.8 eV, 7.0 at 8.3 eV and 7.3 at 9.4 eV.", "Spin–orbit coupling, which is left out, narrows the least direct gap by an estimated 0.09 eV, and may move the onsets by as much.", "The onsets share the error of HSE06's gap. In our tests on crystals other than halides to which it gave 4 to 6 eV, HSE06 missed 14 measured band gaps by 0.4 eV on average, nearly always too narrow, and 28 edges of absorption by as much, either way."]}, "run_times": {"this_property": ["Our DFT code, HSE06 single point with band energies (22 atoms, 16 k-points, bands at 2 k-points): 50 s on 16 vCPUs (Intel Xeon).", "Our DFT code, r²SCAN single point with independent-particle optics (22 atoms, 4×4×4 k-mesh, 221 bands, k·p interpolation between the k-points): 61 s on 4 vCPUs (Intel Xeon).", "Our DFT code, r²SCAN single point with independent-particle optics (22 atoms, 4×4×4 k-mesh, 1 k-point for the optics, 78 empty bands): 20 s on 4 vCPUs (Intel Xeon).", "Together these used 19 vCPU-minutes."]}}